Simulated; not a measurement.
{"material": "amorphous As₄₀Ge₁₉Se₄₁", "family": "infrared chalcogenide glasses", "design": {"base": "Se", "second": "Ge", "second_percent": 19, "third": "As", "third_percent": 40, "fourth": null, "fourth_percent": 0}, "nominal_atomic_percent": {"As": 40.0, "Ge": 19.0, "Se": 41.0}, "method": "One cell of this glass, which learned potentials quenched from the melt and DFT then relaxed. One cell's values scatter about the glass's. The melts were cooled under a load, which was chosen to bring six trial glasses near their measured densities. So fast a quench leaves more disorder than a real glass has, and the composition may really crystallise or unmix. VASP then calculated the cells in r²SCAN+rVV10 at one k-point, without spin. A cell counts as relaxed if no force is over 0.15 eV/Å. A learned potential proposes how the ions follow a strain or a field, and directions in which it slides are pinned. That can leave one cell's modulus a fifth too high. The moduli are Voigt's averages, an upper bound. Neighbours are counted within 0.4 Å of the sum of their covalent radii but not across four-membered rings, and their means are over the atoms. The mean bond length averages each kind of bond's median. The formation energy is from the elements' crystals and molecules, whose runs had their own cutoff and k-meshes, with no correction. The electrons' responses are plain r²SCAN's. The spectrum is of independent electrons on a finer mesh, with the empty bands raised by HSE06's shift. Tauc's line is fitted where α is 100,000 to 400,000 per cm. The index is at 1550 nm, from that spectrum alone. The index leaves out the defects' absorption, below the Tauc gap or under 0.25 eV in r²SCAN. A nearly gapless cell's index can be a fifth from the others'.", "check_against_measurements": {"summary": "Against measurements on chalcogenide films and glasses, this method's mean error, and its root-mean-square error in a change, were: density 3% low and 4% (32 cases, and 1 with no value); Young's modulus 14% low and 20% (32 cases); index 7% high and 11% (18 cases); dielectric constant κ 4% high and 24% (8 cases, and 2 with no value); Tauc gap 22% low and 29% (27 cases). Over amorphous materials of all sorts, they were 1% high and 2% for 50 bond lengths, and 1% high and 13% for 53 coordination numbers. Between like materials the Tauc gap did no better than predicting no change. There were too few cases to judge dielectric constant κ. No formation energy or thermal conductivity was compared.", "properties": {"density": {"bar": "met", "least_change_taken_as_resolved": "10%"}, "Young's modulus": {"bar": "missed, with an error in a change of 20%, against a bar of 13% and 44% for predicting no change", "least_change_taken_as_resolved": "22%"}, "refractive index": {"bar": "missed, with an error in a change of 11%, against a bar of 3.5% and 22% for predicting no change", "least_change_taken_as_resolved": "13%"}, "mean bond length": {"bar": "missed, with an error in a change of 2.7% among films, against a bar of 2% and 22% for predicting no change", "least_change_taken_as_resolved": "4%"}, "mean coordination number": {"bar": "missed, with an error in a change of 13% (15% among films), against a bar of 10% and 69% for predicting no change", "least_change_taken_as_resolved": "17%"}}, "failed": {"Tauc gap, between like materials": "an error in a change of 29%, against a bar of 9% and 24% for predicting no change"}}, "atoms_in_the_cell": {"As": 40, "Ge": 19, "Se": 41}, "density_g_per_cm3": 4.45, "youngs_modulus_gpa": 19.789, "mean_coordination": 2.78, "mean_bond_length_angstrom": 2.438, "formation_energy_ev_per_atom": -0.051, "static_dielectric_constant": 11.921, "refractive_index": 3.046, "tauc_gap_ev": 1.26, "bulk_modulus_gpa": 15.997, "shear_modulus_gpa": 7.647, "electronic_dielectric_constant": 8.624, "hse06_gap_between_levels_at_gamma_ev": 1.046, "failures": [], "structure_from_the_learned_potential": {"cubic_cell_side_angstrom": 14.088, "positions_angstrom": {"As": [[1.77, 10.139, 13.885], [0.031, 6.655, 14.017], [4.625, 13.827, 7.63], [12.174, 5.576, 1.155], [6.149, 1.186, 8.917], [13.228, 12.123, 0.364], [7.64, 13.683, 1.723], [12.459, 6.779, 7.609], [0.54, 10.339, 3.454], [13.059, 3.46, 0.021], [13.822, 9.861, 1.176], [12.28, 10.737, 4.308], [10.161, 4.307, 11.828], [9.786, 8.812, 5.901], [3.67, 7.65, 1.124], [5.721, 3.375, 7.869], [9.994, 5.653, 13.877], [1.187, 4.434, 13.65], [7.435, 4.394, 9.342], [10.085, 7.436, 7.974], [8.603, 6.552, 2.592], [6.277, 5.213, 11.338], [13.643, 1.802, 1.703], [3.698, 11.355, 10.472], [7.299, 12.945, 13.466], [5.832, 11.66, 9.15], [1.515, 6.751, 1.96], [8.029, 8.784, 1.576], [0.499, 7.903, 4.048], [3.241, 10.005, 1.754], [10.886, 9.282, 9.421], [6.826, 2.584, 3.853], [6.552, 1.807, 1.439], [12.168, 11.06, 12.443], [2.119, 4.297, 1.902], [7.242, 6.622, 8.175], [0.195, 3.558, 3.275], [2.527, 7.808, 5.547], [9.675, 7.611, 12.354], [1.286, 1.888, 4.83]], "Ge": [[11.326, 1.795, 2.531], [13.432, 2.041, 6.364], [14.006, 10.814, 8.886], [5.303, 12.979, 2.002], [5.152, 0.305, 5.296], [11.557, 3.568, 5.719], [4.475, 1.989, 10.581], [7.977, 7.465, 4.811], [3.162, 10.069, 8.467], [11.199, 2.386, 12.918], [9.664, 13.587, 11.404], [4.348, 5.716, 9.979], [10.439, 9.216, 1.581], [2.001, 8.01, 9.165], [8.907, 10.668, 9.072], [4.897, 6.942, 3.15], [12.205, 4.574, 8.695], [12.758, 13.161, 4.813], [2.319, 13.317, 9.953]], "Se": [[11.968, 10.633, 7.75], [5.33, 3.292, 12.391], [4.321, 0.91, 1.173], [10.322, 3.638, 3.68], [8.433, 10.652, 6.695], [10.838, 11.378, 2.438], [0.023, 3.158, 8.352], [0.046, 12.731, 10.295], [9.873, 1.612, 0.644], [7.608, 5.496, 6.072], [4.822, 6.778, 7.969], [6.448, 5.442, 2.179], [9.611, 11.88, 13.026], [1.501, 6.529, 7.336], [12.758, 13.962, 7.057], [12.35, 5.81, 5.461], [11.733, 0.706, 11.352], [3.51, 3.623, 9.031], [2.633, 6.816, 11.122], [4.401, 12.447, 4.142], [7.483, 0.6, 5.156], [1.431, 10.917, 7.076], [7.825, 0.808, 12.142], [11.458, 7.669, 2.927], [2.381, 0.455, 7.892], [5.927, 8.686, 4.399], [12.242, 5.16, 11.013], [9.428, 12.999, 9.131], [1.491, 12.517, 13.906], [7.666, 8.379, 13.368], [2.816, 0.76, 11.723], [0.121, 8.92, 10.292], [10.738, 0.09, 4.022], [10.322, 3.439, 7.759], [5.043, 11.07, 0.564], [5.174, 10.241, 7.289], [7.103, 10.011, 10.438], [11.524, 8.884, 13.43], [4.501, 2.453, 4.52], [0.791, 13.825, 3.899], [3.493, 5.762, 4.677]]}}, "structure_relaxed_by_dft": {"cubic_cell_side_angstrom": 14.164, "positions_angstrom": {"As": [[1.707, 10.134, 14.061], [0.171, 6.717, 14.108], [4.684, 13.801, 7.633], [12.372, 5.666, 1.116], [6.253, 1.072, 8.968], [13.33, 12.316, 0.305], [7.633, 13.708, 1.7], [12.4, 6.837, 7.69], [0.524, 10.587, 3.492], [13.194, 3.538, 0.069], [13.808, 10.071, 1.259], [12.344, 10.916, 4.374], [10.173, 4.37, 11.988], [9.745, 8.952, 6.018], [3.714, 7.642, 1.102], [5.82, 3.242, 7.849], [10.163, 5.808, 13.994], [1.301, 4.418, 13.656], [7.431, 4.41, 9.412], [10.047, 7.57, 8.097], [8.759, 6.645, 2.648], [6.142, 5.23, 11.336], [13.729, 1.818, 1.724], [3.728, 11.283, 10.516], [7.259, 13.079, 13.462], [5.852, 11.64, 9.216], [1.637, 6.592, 2.041], [8.023, 8.842, 1.615], [0.502, 8.142, 3.917], [3.219, 9.934, 1.836], [10.951, 9.384, 9.505], [6.867, 2.585, 3.892], [6.526, 1.751, 1.452], [12.25, 11.151, 12.49], [2.374, 3.895, 1.598], [7.167, 6.598, 8.199], [0.43, 3.616, 3.145], [2.477, 7.975, 5.433], [9.869, 7.772, 12.478], [1.266, 1.972, 4.88]], "Ge": [[11.406, 1.878, 2.532], [13.424, 2.139, 6.351], [14.103, 10.877, 8.948], [5.305, 12.967, 1.998], [5.175, 0.248, 5.303], [11.512, 3.628, 5.736], [4.549, 1.882, 10.579], [8.009, 7.5, 4.863], [3.183, 9.982, 8.519], [11.28, 2.463, 13.065], [9.799, 13.718, 11.545], [4.211, 5.603, 9.908], [10.424, 9.458, 1.663], [1.895, 7.972, 9.081], [9.024, 10.838, 9.185], [4.944, 6.924, 3.119], [12.151, 4.616, 8.725], [12.856, 13.315, 4.88], [2.378, 13.274, 9.995]], "Se": [[12.078, 10.641, 7.788], [5.286, 3.269, 12.377], [4.281, 0.836, 1.275], [10.368, 3.735, 3.646], [8.383, 10.778, 6.853], [10.941, 11.632, 2.475], [14.113, 3.291, 8.352], [0.091, 12.78, 10.385], [9.92, 1.617, 0.685], [7.69, 5.495, 6.12], [4.756, 6.59, 7.856], [6.542, 5.421, 2.271], [9.645, 11.988, 13.131], [1.365, 6.67, 7.153], [12.907, 14.108, 7.126], [12.292, 5.89, 5.514], [11.862, 0.82, 11.47], [3.59, 3.456, 8.934], [2.345, 6.534, 10.944], [4.476, 12.424, 4.185], [7.505, 0.57, 5.204], [1.467, 10.94, 7.149], [7.923, 0.869, 12.202], [11.351, 7.88, 3.051], [2.427, 0.317, 7.92], [5.939, 8.661, 4.454], [12.232, 5.177, 11.053], [9.695, 13.122, 9.242], [1.563, 12.546, 13.97], [7.769, 8.381, 13.475], [2.974, 0.608, 11.766], [0.135, 8.983, 10.345], [10.89, 0.343, 4.236], [10.295, 3.427, 7.806], [4.968, 11.072, 0.572], [5.246, 10.108, 7.424], [7.25, 10.178, 10.598], [11.657, 9.048, 13.623], [4.538, 2.436, 4.584], [0.8, 13.979, 3.924], [3.398, 5.855, 4.602]]}}, "run_times": ["melt and quench on a learned NEP in LAMMPS, and an anneal on PET-MAD-S 1.6, 6 runs (100 atoms): 709 to 776 s each on 4 vCPUs (Intel Xeon).", "r²SCAN+rVV10 relaxation in VASP, 6 runs (100 atoms): 490 to 795 s each on 16 vCPUs (AMD EPYC, Intel Xeon).", "r²SCAN response to a field in VASP, 3 runs (100 atoms): 1,829 to 3,075 s each on 16 vCPUs (AMD EPYC).", "r²SCAN+rVV10 force constants in VASP, 3 runs (100 atoms): 627 to 755 s each on 16 vCPUs (AMD EPYC, Intel Xeon).", "r²SCAN+rVV10 elastic constants in VASP, 6 runs (100 atoms): 682 to 1,736 s each on 16 vCPUs (AMD EPYC, Intel Xeon).", "HSE06 levels in VASP, 4 runs (100 atoms): 254 to 1,642 s each on 16 vCPUs (AMD EPYC).", "r²SCAN optical spectrum in VASP, 4 runs (100 atoms): 360 to 737 s each on 16 vCPUs (AMD EPYC, Intel Xeon).", "r²SCAN response to a field in VASP, with no result: 88 s on 16 vCPUs (Intel Xeon)."]}